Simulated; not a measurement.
{"material": "amorphous Ge₈S₈₃Se₉", "nominal_atomic_percent": {"Ge": 8.0, "S": 83.0, "Se": 9.0}, "how_its_cells_were_made": "A learned potential (a NEP) cooled 6 melts of about 100 atoms (starting temperature 1200 K) at 0.7 K/ps, under 0.3 GPa, and another, PET-MAD, annealed them. VASP, in r²SCAN+rVV10 without spin, then relaxed each glass's atoms and volume at 0 K. The melts were cooled under a load, which was chosen to bring six trial glasses near their measured densities. So fast a quench leaves more disorder than a real glass has, and the composition may really crystallise or unmix.", "cell": "Number 3 of 6. One cell's values scatter about the glass's.", "atoms_in_the_cell": {"Ge": 8, "S": 83, "Se": 9}, "structure": {"method": "A learned potential's quench, last relaxed in r²SCAN+rVV10 by our DFT code.", "cubic_cell_side_angstrom": 14.014, "positions_angstrom": {"Ge": [[4.78, 5.3, 0.91], [6.09, 9.62, 9.77], [7.17, 6.81, 1.7], [3.47, 9.25, 11.01], [2.24, 4.04, 0.16], [13.83, 4.68, 11.85], [1.01, 6.99, 9.46], [8.4, 10.42, 7.58]], "S": [[0.6, 9.95, 1.11], [1.21, 2.0, 0.11], [0.64, 5.53, 13.73], [4.58, 12.1, 4.36], [9.87, 6.11, 5.92], [5.93, 1.4, 1.48], [5.23, 12.1, 6.31], [12.26, 12.54, 5.45], [9.19, 8.31, 11.18], [2.15, 10.52, 12.28], [7.64, 7.43, 3.8], [8.96, 7.35, 0.49], [9.02, 0.33, 9.03], [2.27, 9.39, 0.03], [7.59, 4.74, 9.1], [10.19, 9.11, 8.02], [3.06, 4.58, 2.15], [9.78, 6.25, 11.1], [7.58, 11.26, 9.49], [11.46, 12.74, 7.33], [0.24, 8.51, 7.99], [5.56, 5.01, 9.18], [8.9, 1.3, 10.84], [1.85, 13.81, 5.01], [12.0, 3.55, 12.47], [8.55, 12.0, 5.97], [12.71, 12.79, 13.73], [1.27, 3.3, 10.81], [13.88, 6.32, 5.11], [4.36, 7.25, 4.54], [6.94, 13.2, 6.47], [0.69, 3.69, 8.86], [6.29, 12.27, 1.12], [8.17, 5.07, 11.12], [4.03, 10.21, 9.1], [13.18, 6.34, 10.51], [11.45, 5.7, 7.21], [11.09, 1.73, 3.95], [12.2, 1.83, 11.24], [10.31, 13.27, 1.94], [6.88, 8.97, 6.79], [2.76, 7.16, 10.82], [4.82, 6.02, 6.11], [6.78, 4.62, 1.6], [11.16, 2.39, 7.51], [12.99, 10.65, 5.12], [10.56, 9.26, 10.03], [6.82, 7.9, 8.55], [6.9, 0.76, 3.23], [13.32, 8.44, 1.39], [12.96, 13.19, 8.67], [13.42, 11.51, 9.73], [4.26, 13.38, 11.0], [13.13, 1.42, 4.05], [11.6, 11.46, 12.65], [2.21, 13.72, 8.55], [8.17, 9.4, 3.48], [1.07, 7.46, 3.91], [5.57, 9.05, 11.85], [6.27, 2.82, 5.99], [4.09, 11.96, 1.01], [10.29, 4.89, 4.29], [12.09, 8.3, 13.62], [5.76, 2.15, 10.88], [2.19, 0.88, 1.49], [12.21, 12.51, 1.7], [10.1, 5.69, 1.07], [4.1, 4.45, 12.98], [5.18, 7.51, 0.95], [4.25, 1.3, 11.89], [7.23, 1.2, 14.0], [1.84, 5.26, 8.22], [2.62, 8.25, 5.02], [10.63, 0.73, 11.84], [11.25, 5.93, 2.75], [10.96, 4.2, 8.51], [12.75, 9.73, 12.41], [9.22, 1.7, 7.51], [4.28, 13.72, 9.03], [10.53, 1.3, 2.02], [3.69, 13.94, 4.13], [6.99, 13.04, 13.47], [3.03, 13.36, 0.13]], "Se": [[4.39, 3.88, 5.54], [1.02, 10.49, 8.56], [1.91, 1.04, 6.86], [0.2, 3.18, 3.32], [11.35, 9.19, 4.99], [4.85, 2.91, 8.99], [7.64, 2.56, 4.27], [0.81, 4.33, 5.29], [10.28, 9.45, 2.86]]}}, "density": {"method": "The volume that VASP's r²SCAN+rVV10 gave after the learned potential's quench.", "known_error": "It was about 4% under the measured density in 32 chalcogenide glasses and films.", "g_per_cm3": 2.38}, "thermal_conductivity": {"method": "Calculated by the harmonic theory of Allen and Feldman, in r²SCAN+rVV10 without spin, by our plane-wave PAW DFT code. That relaxed the cell's atoms again at its volume, to 0.003 eV/Å, and found its force constants by perturbation theory, at 300 eV and Γ. They were interpolated to 4×4×4 wavevectors, with the long-ranged forces of the Born charges. A mode's diffusivity sums its couplings to the others by the heat flux, and we gave that sum's delta function a Gaussian's standard deviation of 0.61 meV, which is four spacings of the lower half of the modes. The modes have Bose–Einstein statistics, and the structure is frozen at every temperature. Anharmonicity, the long free paths of sound waves, any electrons' heat and a film's interfaces are left out.", "known_error": "It usually reads low, and it failed its check on changes. For about 35 chalcogenide glasses and films at room temperature, it gave a median of about 0.75 of the measured value, and 0.6 to 1.15 for eight in ten. Most bulk selenides read about 0.7, as did Ge₂Sb₂Te₅, the best-measured film, while one laboratory's films and two Te-rich glasses mostly read high. It followed the changes among bulk Ge–Ga–Se glasses, but among like tellurides it did worse than assuming none. Other temperatures are unchecked, and many such glasses soften or crystallise below 600 K.", "at_300_k_w_per_m_k": 0.149, "along_x_y_and_z_at_300_k_w_per_m_k": [0.149, 0.146, 0.152], "by_temperature_w_per_m_k": {"100 K": 0.132, "150 K": 0.141, "200 K": 0.145, "250 K": 0.148, "300 K": 0.149, "400 K": 0.151, "500 K": 0.151, "600 K": 0.152}}, "dielectric_response": {"method": "Perturbation theory in r²SCAN+rVV10 by our DFT code, on one shifted k-point, with the ions' part from the harmonic modes at Γ. One soft mode can dominate that part in a cell.", "known_error": "These weren't checked against measurements, and defect levels in a quenched cell's gap can inflate them. In 99 chalcogenide cells the electronic constant was a median 6% above that of a method in VASP, and the static one 9%.", "electronic_dielectric_constant": 4.74, "static_dielectric_constant": 5.33, "mean_born_charges_e": {"Ge": 2.41, "S": -0.25, "Se": 0.16}}, "run_times": ["r²SCAN+rVV10 relaxation, perturbation theory with a field and Allen–Feldman sums in our DFT code (100 atoms): 503 s on 16 vCPUs (AMD EPYC)."]}